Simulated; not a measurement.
{"formula": "La2Ga2Al", "space_group": "C2/m", "property": "relaxed structure and formation energy", "method": {"name": "r²SCAN", "program": "dft", "known_error": "On alloys and other crystals with few anions or none in our tests, it missed measured formation enthalpies by 0.05 eV per atom and volumes by 1.5% on average. Its competing phases and elements may have used any of our builds. Put on one zero, their energies agreed within 0.13 meV per atom in nine of ten, but about one magnetic run in fifty ended in another state."}, "notes": ["A learned potential took the relaxation's first steps, and DFT finished it. No distortion of lower symmetry was looked for, except any that an order of spins or orbitals brings, so the crystal may be unstable against one.", "The hull is built from a list of measured and predicted phases of these elements, in the same method. Most of those were relaxed by a learned potential and then loosely by DFT, which in a few left the potential's cell as it was.", "The states at the Fermi level are averaged over about 0.1 eV.", "A label such as La1 counts that element's sites, in the structure's order.", "The formation energy is relative to double hcp La, α-Ga and fcc Al.", "Our list of phases has no other structure of this formula, so none was compared.", "r²SCAN can give a metal moments that are too large, or that the real one lacks, and can choose the wrong order."], "values": {"formation_energy_eV_per_atom": -0.664, "energy_above_hull_meV_per_atom": 27, "cohesive_energy_eV_per_atom": 4.09, "band_gap_eV": 0.0, "states_at_fermi_level_per_eV_per_atom": 0.46, "unenhanced_sommerfeld_coefficient_mJ_per_K2_per_mol_of_atoms": 1.1, "density_g_per_cm3": 5.85, "volume_Å3_per_atom": 25.22, "magnetic_order": "antiferromagnetic", "kind_of_order_is_decided_in_this_method": true, "net_moment_μB_per_formula_unit": 0.0, "dimensions_of_bonding": 3, "is_polar": false, "nearest_neighbours_Å": {"Ga–Al": 2.64, "La–Ga": 3.19}, "neighbours": {"La1": "7 Ga at 3.22 to 3.60 Å, 4 Al (2 at 3.28, 1 at 3.44 and 1 at 3.54 Å) and 4 La (1 at 3.67 and 3 at 4.02 Å)", "La2": "6 Ga at 3.19 to 3.44 Å, 2 Al at 3.40 Å and 6 La (1 at 3.81, 2 at 3.91 and 3 at 4.02 Å)", "Ga1": "3 Al (2 at 2.64 and 1 at 2.71 Å), 6 La at 3.23 to 3.60 Å and 1 Ga at 3.25 Å", "Ga2": "1 Al at 2.65 Å, 1 Ga at 2.67 Å (Al–Ga–Ga 113°) and 7 La at 3.19 to 3.44 Å", "Al": "4 Ga (2 at 2.64, 1 at 2.65 and 1 at 2.71 Å) and 6 La at 3.28 to 3.54 Å"}, "shortest_distances_of_other_pairs_Å": {"Al–Al": 3.78}, "lowest_mixture_of_other_formulas": [{"formula": "LaGaAl", "space_group": "P-6m2", "share_of_atoms": 0.6, "formation_energy_eV_per_atom": -0.691, "structure_is_by_analogy": true}, {"formula": "LaGa", "space_group": "Cmcm", "share_of_atoms": 0.4, "formation_energy_eV_per_atom": -0.69, "structure_is_from": "the Materials Project"}], "energy_above_that_mixture_meV_per_atom": 27}, "structure": {"cell": {"a": 11.643, "b": 4.5, "c": 10.906, "beta": 118.04}, "sites": [["La", "4i", 0.0002, 0, 0.1682], ["La", "4i", 0.1852, 0, 0.6006], ["Ga", "4i", 0.343, 0, 0.9373], ["Ga", "4i", 0.4864, 0, 0.6148], ["Al", "4i", 0.2892, 0, 0.1537]], "relaxed_in": "r²SCAN", "before_relaxation": {"source": "a calculated one from the Alexandria database", "space_group": "C2/m", "cell": {"a": 11.567, "b": 4.52, "c": 10.924, "beta": 117.91}, "sites": [["La", "4i", 0.0003, 0, 0.1663], ["La", "4i", 0.1845, 0, 0.604], ["Ga", "4i", 0.3434, 0, 0.9361], ["Ga", "4i", 0.4803, 0, 0.6136], ["Al", "4i", 0.291, 0, 0.1554]]}}, "notes_on_the_results": {"notes": ["The relaxed crystal is itself among the listed phases, one from Alexandria."]}, "run_times": {"relaxation_and_ground_state": ["The learned potential PET-MAD, first guess at the structure, which DFT may not use (10 atoms): 10 s on 4 vCPUs (AMD EPYC).", "r²SCAN single point, 2 runs (10 atoms): 12 s (144 k-points, light settings) and 22 s (40 k-points, spin-polarised) on 4 vCPUs (AMD EPYC).", "r²SCAN single point, 19 runs (spin-polarised): from 9 s (10 atoms, 144 k-points, light settings) to 37 s (40 atoms, 45 k-points, light settings) on 16 vCPUs (AMD EPYC), summing to 6.2 min.", "r²SCAN relaxation (10 atoms, 160 k-points, spin-polarised, 7 steps): 34 s on 16 vCPUs (AMD EPYC).", "r²SCAN single point with band energies (20 atoms, 225 k-points, bands at 125 k-points, spin-polarised): 1.9 min on 16 vCPUs (AMD EPYC).", "Together these used 2.4 vCPU-hours."]}}